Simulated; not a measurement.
{"formula": "C2I2F4", "space_group": "P2_1/c", "property": "relaxed structure and formation energy", "method": {"name": "r²SCAN+rVV10", "program": "dft", "known_error": "On crystals of molecules or chains in our tests, it missed measured formation enthalpies by 0.07 eV per atom and volumes by 3% on average; but in 131 F-rich crystals, r²SCAN+rVV10, mostly without a U, made every volume smaller than the measured one, by 6% on average. Its competing phases and elements may have used any of our builds. Put on one zero, their energies agreed within 0.13 meV per atom in nine of ten, but about one magnetic run in fifty ended in another state."}, "notes": ["The values with spin–orbit coupling rest on a further run, with no atom moved. All the others leave it out.", "The hull is built from a list of measured and predicted phases of these elements, in the same method. Most of those were relaxed by a learned potential and then loosely by DFT, which in a few left the potential's cell as it was.", "The cohesive energy is relative to free atoms, and not to free molecules.", "A label such as F1 counts that element's sites, in the structure's order.", "In a crystal of molecules, the gap in r²SCAN+rVV10 was typically 35 to 45% narrower than by G₀W₀ in our tests.", "With spin–orbit coupling a gap in r²SCAN+rVV10 is usually too narrow, so it needn't be nearer the real one than the gap without."], "structure": {"cell": {"a": 6.505, "b": 5.833, "c": 9.496, "beta": 118.46}, "sites": [["C", "4e", 0.0801, 0.0468, 0.4676], ["I", "4e", 0.3149, 0.1885, 0.1256], ["F", "4e", 0.0509, 0.6359, 0.178], ["F", "4e", 0.2092, 0.6238, 0.9567]], "relaxed_in": "r²SCAN+rVV10", "before_relaxation": {"source": "a calculated one from the Materials Cloud three-dimensional crystals database, as copied in the data set Massive Atomic Diversity", "space_group": "P2_1/c", "cell": {"a": 6.953, "b": 5.71, "c": 10.679, "beta": 121.22}, "sites": [["C", "4e", 0.0824, 0.044, 0.4773], ["I", "4e", 0.3265, 0.211, 0.1403], ["F", "4e", 0.0327, 0.6546, 0.1528], ["F", "4e", 0.1931, 0.639, 0.964]]}}, "values": {"formation_energy_eV_per_atom": -1.01, "energy_above_hull_meV_per_atom": 262, "cohesive_energy_eV_per_atom": 3.74, "band_gap_eV": 3.21, "gap_is_direct": false, "least_direct_gap_eV": 3.25, "density_g_per_cm3": 3.71, "volume_Å3_per_atom": 19.8, "magnetic_order": "none", "formation_energy_with_spin_orbit_eV_per_atom": -1.007, "band_gap_with_spin_orbit_eV": 3.03, "least_direct_gap_with_spin_orbit_eV": 3.09, "dimensions_of_bonding": 0, "is_polar": false, "nearest_neighbours_Å": {"C–F": 1.34, "C–I": 2.19}, "neighbours": {"C": "2 F at 1.34 Å (109° apart), 1 C at 1.54 Å and 1 I at 2.19 Å", "I": "1 C at 2.19 Å", "F1": "1 C at 1.34 Å", "F2": "1 C at 1.34 Å"}, "lowest_mixture_of_other_formulas": [{"formula": "CF4", "space_group": "C2/c", "share_of_atoms": 0.625, "formation_energy_eV_per_atom": -2.036, "structure_is_from": "the Materials Project"}, {"formula": "I2", "share_of_atoms": 0.25}, {"formula": "C", "share_of_atoms": 0.125}], "energy_above_that_mixture_meV_per_atom": 262}, "notes_on_the_results": {"notes": ["DFT reaches this structure both by itself and after a learned potential has taken the relaxation's first steps. No distortion of lower symmetry was looked for, except any that an order of spins or orbitals brings, so the crystal may be unstable against one.", "The strongest bonds, judged by their lengths, form separate C₂I₂F₄ groups, and the shortest contact between those is F–F at 2.73 Å.", "The formation energy is relative to graphite, solid I₂ and F₂ molecules.", "No other structure of this formula was found to lie lower.", "No moments survive from a start with parallel spins.", "The band gap is indirect, from a point near k = (0.05, 0.1, −0.11) to a point near k = (0.48, 0.23, 0.02). The least direct gap lies at a point near k = (0.47, 0.21, 0.06). Here k is in the reciprocal axes of the conventional cell."]}, "run_times": {"relaxation_and_ground_state": ["r²SCAN+rVV10 single point, 2 runs (16 atoms, 36 k-points, spin-polarised): 6 to 8 s each on 16 vCPUs.", "r²SCAN+rVV10 single point (16 atoms, 24 k-points): 11 s on 4 vCPUs (Intel Xeon Platinum 8175M).", "r²SCAN+rVV10 relaxation, 4 runs (16 atoms): from 9 s (24 k-points, 3 steps) to 47 s (36 k-points, 9 steps) on 4 vCPUs, summing to 97 s.", "r²SCAN+rVV10 relaxation (16 atoms, 120 k-points, 2 steps): 3 s on one H100 GPU.", "r²SCAN+rVV10 single point with band energies, 3 runs (16 atoms, 36 k-points): from 9 s (bands at 15 k-points) to 17 s (bands at 60 k-points) on 4 vCPUs (AMD EPYC 9R45), summing to 40 s.", "r²SCAN+rVV10 single point with band energies (16 atoms, 36 k-points, bands at 74 k-points): 3 s on one H100 GPU.", "r²SCAN+rVV10 single point with band energies (16 atoms, 36 k-points, bands at 15 k-points): 12 s on 16 vCPUs (Intel Xeon).", "r²SCAN+rVV10+SOC single point with band energies, 2 runs (16 atoms, 24 k-points): 3 s (bands at 16 k-points) and 3 s (with a search for the band edges over many further k-points) on one H100 GPU.", "Together these used 17 vCPU-minutes and 12 s of an H100."]}}